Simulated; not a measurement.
{"formula": "Ag3VO4", "space_group": "C2/c", "property": "the gap in a hybrid whose exact exchange follows the crystal's screening at every distance", "method": {"name": "a range-separated dielectric-dependent hybrid, starting from the crystal as relaxed in r²SCAN", "program": "dft", "run_in": "DD-RSH-CAM with spin–orbit coupling", "in_general": "DD-RSH-CAM (Chen et al., 2018, Phys. Rev. Materials 2, 073803) has full exact exchange at short range, and at long range a share 1/ε∞, by r²SCAN. Elements beyond Ni bring spin–orbit coupling, except beside some lanthanides. Zero-point motion is omitted. On 37 semiconductors without O or Cu, at measured cells, its mean error was 0.16 eV, and plain HSE06's 0.22. Many oxides' gaps are 0.5 to 1 eV too wide. The DFT code gives the permittivity, the screening and the levels. Our own scripts fit the range, and find the band edges, taking levels between the k-mesh's points from a like hybrid of shorter range.", "caveats": ["Where a band edge is made of d levels whose shell isn't full, DD-RSH-CAM's gap can be far too wide: by 1 to 3 eV in the monoxides from MnO to NiO (Liu et al., 2020, J. Phys.: Condens. Matter 32, 015502). In our tests it is 0.7 eV too wide in TiO₂, whose shell is empty, and in LiCoO₂, whose cobalt has no moment, it is 6.5 eV where HSE06 gives 4.2."]}, "notes": ["The DFT code calculated the crystal as relaxed in r²SCAN, with no atom moved, and made its orbitals self-consistent in the dielectric-dependent hybrid DD-RSH-CAM. Here its share of exact exchange falls from 100% at short range to 17.5% at long range, and the rest is PBE's. The share is half way down when two electrons are 0.35 Å apart.", "Where a band edge is made of d levels whose shell isn't full, DD-RSH-CAM's gap can be far too wide: by 1 to 3 eV in the monoxides from MnO to NiO (Liu et al., 2020, J. Phys.: Condens. Matter 32, 015502). In our tests it is 0.7 eV too wide in TiO₂, whose shell is empty, and in LiCoO₂, whose cobalt has no moment, it is 6.5 eV where HSE06 gives 4.2."], "structure": {"cell": {"a": 10.083, "b": 4.986, "c": 10.202, "beta": 115.64}, "sites": [["Ag", "4a", 0, 0, 0], ["Ag", "8f", 0.2378, 0.4528, 0.0945], ["V", "4e", 0, 0.5358, 0.25], ["O", "8f", 0.0931, 0.3329, 0.3979], ["O", "8f", 0.1207, 0.2653, 0.7127]], "relaxed_in": "r²SCAN", "starting_structure": "a measured one from the Crystallography Open Database"}, "values": {"band_gap_by_DD-RSH-CAM_in_eV": 2.66, "excess_of_the_least_direct_gap_over_the_band_gap_by_DD-RSH-CAM_in_eV": 0.54, "electronic_permittivity_by_r²SCAN": 5.7, "inverse_range_of_the_screening_in_Å⁻¹": 1.37}, "notes_on_the_results": {"notes": ["The share at long range is the inverse of the electronic permittivity, which by perturbation theory in r²SCAN is 5.70, the mean of the principal values 5.47, 5.50 and 6.15.", "The inverse range, μ = 1.37 Å⁻¹, is fitted to the screening, as calculated at 954 wavevectors in the random-phase approximation on r²SCAN's bands.", "Band gap in DD-RSH-CAM, with spin–orbit coupling: 2.66 eV, indirect, from a point near k = (0, 0.59, 0) to Γ. The least direct gap is 3.20 eV, at a point near k = (0, 0.3, 0). Without the coupling the band gap is 2.67 eV. The change that the coupling makes was found on a coarser k-mesh. Here k is in the reciprocal axes of the conventional cell."]}, "run_times": {"this_calculation": ["r²SCAN DFPT permittivity and Born charges with their ground state (16 atoms, 120 k-points, further k-points of its own for the field's response): 88 s on 16 vCPUs (Intel Xeon).", "RPA@r²SCAN dielectric matrix at one q-point with its ground state (16 atoms, 3 k-points, 964 empty bands, 150 eV screening cutoff): 11 s on 16 vCPUs (AMD EPYC).", "DD-RSH-CAM single point, 2 runs (16 atoms): 89 s (30 k-points) and 97 s (64 k-points) on 16 vCPUs (Intel Xeon).", "DD-RSH-CAM's screened stand-in single point with band energies, 2 runs (16 atoms): 1.8 min (30 k-points, bands at 7 k-points) and 2.4 min (64 k-points, bands at 6 k-points) on 16 vCPUs.", "r²SCAN+SOC single point with band energies (16 atoms, 30 k-points, with a search for the band edges over many further k-points): 33 s on 16 vCPUs (Intel Xeon).", "DD-RSH-CAM+SOC single point (16 atoms, 30 k-points): 11 min on 16 vCPUs (Intel Xeon).", "DD-RSH-CAM's screened stand-in+SOC single point with band energies (16 atoms, 30 k-points, bands at 3 k-points): 4.0 min on 32 vCPUs (AMD EPYC).", "Together these used 7.7 vCPU-hours."]}}